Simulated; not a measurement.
{"material": "amorphous Ta₀.₈Y₀.₂O₂.₃ on monolayer WS₂", "family": "amorphous insulators on monolayer channels", "design": {"channel": "WS2", "host": "Ta", "guest": "Y", "share": 0.2, "nitrogen": 0}, "what": "one cell of amorphous Ta₀.₈Y₀.₂O₂.₃", "formula": "Ta24Y6O69", "method": "Quenched from the melt with the learned potential PET-MAD, which also gave the vibrations, and relaxed with its cell in r²SCAN (our DFT code). The gap with vibrations is from one snapshot, so its difference from the gap at rest is noisy. A gap is at Γ. It passes over one filled level for every 20 anions, and up to as many empty ones that are spread over fewer than ten atoms. The optical permittivity is from r²SCAN in VASP.", "check_against_measurements": {"summary": "This method failed its check, against 20 barriers for holes by photoemission on MoS₂ and WS₂ of one or more layers. A change of insulator was 1.31 eV off (root mean square), where 0.5 was allowed and predicting no change gives 1.28. The values were 1.0 eV off, and the worst, one each of TiO₂ and ZnO, 2.5 eV. Three changes of channel on silica were 0.95 eV off, against 0.57. Six conduction edges by internal photoemission were from 0.4 eV too low to 1.4 eV too high. These figures are from before hydrogen was tethered to the anions in the melt. The channel's gap, which the barrier for electrons subtracts, is unchecked, as are the density, the permittivity and the bonds.", "properties": {}}, "caveats": ["By our own rule, a cell is partly crystallised if its cations' strongest Bragg peak is over half a perfect crystal's. Glassy ones have 0.15 to 0.4 of it, and some lie between.", "The hybrid's gaps of these glasses can miss those of real films by about 2 eV either way. Silica's is 9.9 eV against a measured 8.9 (Afanas'ev and Stesmans, 2000)."], "quench_ps": 13.8, "partly_crystallised": false, "density_g_cm3": 6.953, "optical_permittivity_zz": 3.917, "gap_ev": {"r2scan": 4.115, "hse06": 5.065, "dielectric_dependent_pbe0": 5.881, "dielectric_dependent_pbe0_with_vibrations": 5.68}, "cations": {"Ta": {"anions_around": 5.667, "median_bond_angstrom": 1.958}, "Y": {"anions_around": 7.5, "median_bond_angstrom": 2.351}}, "largest_force_left_ev_angstrom": 0.037, "structure_from_learned_potential": {"lattice_angstrom": [[11.317, 0.0, 0.0], [0.0, 11.317, 0.0], [0.0, 0.0, 11.317]], "sites_fractional": [["O", 0.5333, 0.1905, 0.3498], ["Ta", 0.4773, 0.5229, 0.1497], ["Ta", 0.734, 0.4365, 0.362], ["Ta", 0.1175, 0.6097, 0.5843], ["O", 0.7786, 0.8445, 0.3548], ["O", 0.7845, 0.5902, 0.3411], ["O", 0.6157, 0.7862, 0.5668], ["Ta", 0.9357, 0.7362, 0.8077], ["Ta", 0.8135, 0.9491, 0.0075], ["O", 0.9984, 0.8994, 0.3208], ["O", 0.5338, 0.5674, 0.9786], ["O", 0.1888, 0.9458, 0.6111], ["Ta", 0.5304, 0.2346, 0.1842], ["Y", 0.2484, 0.8405, 0.8207], ["O", 0.1944, 0.7556, 0.9974], ["O", 0.5702, 0.6635, 0.1743], ["O", 0.0689, 0.674, 0.1735], ["O", 0.6003, 0.6282, 0.7165], ["Ta", 0.5372, 0.9726, 0.8637], ["O", 0.3654, 0.3248, 0.4818], ["Y", 0.5858, 0.7899, 0.3627], ["Ta", 0.842, 0.4812, 0.9243], ["O", 0.8443, 0.3597, 0.264], ["O", 0.4125, 0.8579, 0.4824], ["O", 0.1353, 0.45, 0.1108], ["O", 0.3213, 0.0549, 0.4035], ["O", 0.2567, 0.2431, 0.0288], ["O", 0.4562, 0.1097, 0.1098], ["O", 0.2059, 0.0403, 0.8583], ["Ta", 0.6598, 0.6882, 0.0111], ["O", 0.861, 0.1104, 0.0263], ["O", 0.3846, 0.6796, 0.8098], ["Y", 0.4029, 0.2577, 0.6962], ["O", 0.0575, 0.8374, 0.8123], ["O", 0.0935, 0.1443, 0.441], ["O", 0.593, 0.7951, 0.8841], ["O", 0.8408, 0.7703, 0.6677], ["Ta", 0.3579, 0.9822, 0.5695], ["O", 0.4615, 0.4971, 0.5897], ["O", 0.2464, 0.017, 0.1055], ["O", 0.7328, 0.2831, 0.449], ["O", 0.6838, 0.215, 0.1474], ["Ta", 0.1332, 0.6043, 0.0308], ["O", 0.336, 0.5703, 0.0642], ["O", 0.0352, 0.2223, 0.1553], ["O", 0.4815, 0.0992, 0.5822], ["Ta", 0.0824, 0.0731, 0.5884], ["O", 0.3944, 0.9294, 0.9483], ["O", 0.8547, 0.1018, 0.2732], ["Ta", 0.616, 0.4622, 0.6732], ["O", 0.8348, 0.8841, 0.8605], ["O", 0.2747, 0.8664, 0.2673], ["Y", 0.9286, 0.7099, 0.3099], ["O", 0.7234, 0.8212, 0.0869], ["O", 0.9806, 0.4045, 0.8488], ["O", 0.2387, 0.2993, 0.7964], ["O", 0.6388, 0.9499, 0.7306], ["O", 0.9819, 0.6142, 0.9462], ["O", 0.5901, 0.4275, 0.2783], ["Ta", 0.3618, 0.9984, 0.2443], ["O", 0.9423, 0.9991, 0.5412], ["O", 0.1636, 0.338, 0.337], ["O", 0.7316, 0.4394, 0.8059], ["O", 0.2553, 0.1564, 0.5915], ["O", 0.7017, 0.483, 0.5368], ["Ta", 0.0925, 0.3395, 0.7476], ["Ta", 0.8674, 0.9812, 0.3853], ["Ta", 0.6841, 0.7853, 0.7179], ["O", 0.2104, 0.5282, 0.8852], ["O", 0.4579, 0.4242, 0.8], ["Ta", 0.1761, 0.3017, 0.1659], ["O", 0.4769, 0.6334, 0.4118], ["O", 0.4053, 0.9029, 0.7116], ["Ta", 0.3117, 0.0927, 0.9643], ["O", 0.4867, 0.364, 0.0859], ["Ta", 0.3861, 0.4955, 0.4311], ["O", 0.5906, 0.2909, 0.6338], ["Ta", 0.3792, 0.5416, 0.8894], ["O", 0.116, 0.4341, 0.616], ["O", 0.6475, 0.0157, 0.9723], ["Ta", 0.6199, 0.1734, 0.4935], ["O", 0.2283, 0.7125, 0.6479], ["O", 0.0299, 0.1926, 0.6955], ["O", 0.3082, 0.2025, 0.2522], ["O", 0.5084, 0.9325, 0.2629], ["O", 0.0054, 0.6184, 0.7102], ["O", 0.4469, 0.1262, 0.8479], ["Y", 0.1222, 0.8684, 0.149], ["O", 0.946, 0.8904, 0.0809], ["O", 0.7643, 0.5628, 0.057], ["O", 0.8471, 0.352, 0.0258], ["Ta", 0.2508, 0.2193, 0.4165], ["Y", 0.4346, 0.7039, 0.6119], ["Ta", 0.8605, 0.2279, 0.1476], ["O", 0.7755, 0.6638, 0.8677], ["O", 0.0267, 0.669, 0.466], ["O", 0.2476, 0.5612, 0.4726], ["O", 0.3646, 0.47, 0.265], ["O", 0.7139, 0.0434, 0.4742]]}, "structure_after_r2scan": {"lattice_angstrom": [[11.287, 0.406, -0.111], [0.406, 11.24, 0.149], [-0.111, 0.149, 11.276]], "sites_fractional": [["O", 0.532, 0.1706, 0.3446], ["Ta", 0.4635, 0.5259, 0.1484], ["Ta", 0.7232, 0.449, 0.36], ["Ta", 0.125, 0.6128, 0.581], ["O", 0.7907, 0.8573, 0.3687], ["O", 0.7606, 0.6106, 0.3346], ["O", 0.6128, 0.7755, 0.5626], ["Ta", 0.9419, 0.7342, 0.8048], ["Ta", 0.8041, 0.9325, 0.032], ["O", 0.0146, 0.9012, 0.3394], ["O", 0.53, 0.5564, 0.9797], ["O", 0.1991, 0.9681, 0.6211], ["Ta", 0.5109, 0.2205, 0.1822], ["Y", 0.241, 0.8502, 0.8085], ["O", 0.1759, 0.7728, 0.9876], ["O", 0.5578, 0.6595, 0.1661], ["O", 0.0891, 0.6798, 0.1815], ["O", 0.5923, 0.6151, 0.7147], ["Ta", 0.5313, 0.9629, 0.8641], ["O", 0.3759, 0.3273, 0.4663], ["Y", 0.6099, 0.7733, 0.3591], ["Ta", 0.8464, 0.4741, 0.9208], ["O", 0.8286, 0.3722, 0.2581], ["O", 0.4041, 0.8585, 0.4771], ["O", 0.1164, 0.4552, 0.0991], ["O", 0.3134, 0.0572, 0.3894], ["O", 0.2347, 0.244, 0.0268], ["O", 0.4493, 0.0997, 0.1007], ["O", 0.1852, 0.0431, 0.8574], ["Ta", 0.6543, 0.6765, 0.0148], ["O", 0.8562, 0.0891, 0.0532], ["O", 0.3712, 0.6699, 0.7989], ["Y", 0.4119, 0.2621, 0.6835], ["O", 0.0512, 0.8382, 0.7817], ["O", 0.0965, 0.1698, 0.4447], ["O", 0.5843, 0.7813, 0.8849], ["O", 0.8338, 0.7721, 0.6714], ["Ta", 0.3621, 0.9866, 0.566], ["O", 0.4733, 0.4822, 0.5832], ["O", 0.2426, 0.0244, 0.1021], ["O", 0.7126, 0.2883, 0.4316], ["O", 0.6718, 0.2153, 0.1525], ["Ta", 0.1372, 0.6185, 0.0398], ["O", 0.3213, 0.5783, 0.0465], ["O", 0.0228, 0.2262, 0.1611], ["O", 0.4864, 0.0965, 0.5757], ["Ta", 0.091, 0.1082, 0.5987], ["O", 0.3843, 0.9309, 0.9412], ["O", 0.8603, 0.1127, 0.2948], ["Ta", 0.6273, 0.4514, 0.6696], ["O", 0.8522, 0.8706, 0.8933], ["O", 0.2809, 0.8526, 0.2537], ["Y", 0.9233, 0.7215, 0.2992], ["O", 0.7111, 0.8024, 0.0988], ["O", 0.9933, 0.4061, 0.865], ["O", 0.2613, 0.262, 0.8118], ["O", 0.6392, 0.9356, 0.737], ["O", 0.9885, 0.6242, 0.9478], ["O", 0.5677, 0.4429, 0.2902], ["Ta", 0.3613, 0.9849, 0.2373], ["O", 0.9577, 0.0264, 0.5565], ["O", 0.1571, 0.3519, 0.3307], ["O", 0.7425, 0.4264, 0.8021], ["O", 0.2674, 0.1683, 0.5833], ["O", 0.7187, 0.4793, 0.5388], ["Ta", 0.131, 0.3677, 0.7758], ["Ta", 0.8843, 0.9872, 0.4047], ["Ta", 0.6763, 0.7682, 0.7162], ["O", 0.2174, 0.4948, 0.8696], ["O", 0.4688, 0.413, 0.7976], ["Ta", 0.1594, 0.3062, 0.1622], ["O", 0.4893, 0.6331, 0.4132], ["O", 0.4117, 0.8966, 0.7078], ["Ta", 0.2989, 0.1034, 0.9464], ["O", 0.4674, 0.3645, 0.0938], ["Ta", 0.3994, 0.4989, 0.421], ["O", 0.6051, 0.2787, 0.6355], ["Ta", 0.3832, 0.5309, 0.8812], ["O", 0.168, 0.44, 0.6312], ["O", 0.6416, 0.9993, 0.9776], ["Ta", 0.6222, 0.1712, 0.493], ["O", 0.2177, 0.7284, 0.637], ["O", 0.0525, 0.2368, 0.6987], ["O", 0.316, 0.2261, 0.2433], ["O", 0.5126, 0.9175, 0.2565], ["O", 0.0159, 0.609, 0.71], ["O", 0.4445, 0.1195, 0.839], ["Y", 0.1174, 0.8831, 0.1503], ["O", 0.9236, 0.8587, 0.1327], ["O", 0.7739, 0.556, 0.0579], ["O", 0.8366, 0.338, 0.0196], ["Ta", 0.2548, 0.2297, 0.4088], ["Y", 0.4251, 0.6993, 0.5993], ["Ta", 0.846, 0.226, 0.1535], ["O", 0.7737, 0.6514, 0.8591], ["O", 0.0232, 0.655, 0.4572], ["O", 0.2684, 0.5769, 0.4791], ["O", 0.3424, 0.5064, 0.2585], ["O", 0.73, 0.0457, 0.4955]]}, "run_times": ["r²SCAN and HSE06 on the channel in our DFT code, 2 runs (3 to 12 atoms): 22 to 28 s each on 16 vCPUs (AMD EPYC, Intel Xeon).", "melt, quench and vibrations of the glass with PET-MAD, 6 runs (99 atoms): 1,159 to 2,492 s each on 4 vCPUs (AMD EPYC, Intel Xeon).", "r²SCAN relaxation of the glass in our DFT code, 6 runs (99 atoms): 208 to 518 s each on 16 vCPUs (AMD EPYC, Intel Xeon).", "levels of the glass in our DFT code, once with HSE06 and twice with dielectric-dependent PBE0, 6 runs (99 atoms): 199 to 825 s each on 16 vCPUs (AMD EPYC, Intel Xeon).", "melt and quench of the film with PET-MAD, 16 runs (124 atoms): 1,203 to 2,579 s each on 4 vCPUs (AMD EPYC, Intel Xeon).", "relaxation of the sheet on the film with PET-MAD and D3, 16 runs (160 atoms): 367 to 577 s each on 4 vCPUs (AMD EPYC, Intel Xeon).", "r²SCAN+rVV10 relaxation of the stack in our DFT code, 16 runs (160 atoms): 64 to 126 s each on 16 vCPUs (AMD EPYC, Intel Xeon)."]}